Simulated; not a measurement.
{"material": "amorphous Ti₀.₈Sc₀.₂O₁.₃₈N₀.₃₅ on GaN", "family": "amorphous insulators on GaN and silicon carbide", "design": {"channel": "GaN", "host": "Ti", "guest": "Sc", "share": 0.2, "nitrogen": 0.2}, "what": "one cell of amorphous Ti₀.₈Sc₀.₂O₁.₃₈N₀.₃₅", "formula": "Sc8Ti32N14O55", "method": "Quenched from the melt with the learned potential PET-MAD, which also gave the vibrations, and relaxed with its cell in r²SCAN (our DFT code). The gap with vibrations is from one snapshot, so its difference from the gap at rest is noisy. A gap is at Γ. It passes over one filled level for every 20 anions, and up to as many empty ones that are spread over fewer than ten atoms. The optical permittivity is from r²SCAN in VASP.", "check_against_measurements": {"summary": "Barriers for holes were compared with 18 photoemission values from three groups, mostly of simple oxides on GaN. A change of insulator within one group's values was 0.63 eV off, against 1.03 eV for predicting no change, but among the metal oxides alone it was hardly better than predicting no change. Barriers for electrons failed the same check (1.6 eV off, no better than no change), and oxynitrides, the interface's own dipole and the other properties are unchecked.", "properties": {"barrier for holes": {"bar": "missed, with an error in a change of 0.63 eV, where 0.5 was allowed and predicting no change gives 1.03", "least_change_taken_as_resolved": "0.65 eV"}}, "failed": {"barrier for electrons": "an error in a change of 1.63 eV, against a bar of 0.50 and 1.60 for predicting no change"}}, "known_limit": "Against 12 measured cases on GaN and SiC, ten of this method's conduction edges were within about 0.8 eV, as often high as low. MgO's was about 3 eV too low, and that of an oxide of Al and Ti 1.5 eV too high. So a change in the barrier for electrons between insulators was no better than predicting none.", "caveats": ["By our own rule, a cell is partly crystallised if its cations' strongest Bragg peak is over half a perfect crystal's. Glassy ones have 0.15 to 0.4 of it, and some lie between.", "The hybrid's gaps of these glasses can miss those of real films by about 2 eV either way. Silica's is 9.9 eV against a measured 8.9 (Afanas'ev and Stesmans, 2000), and MgO's barriers on GaN are 2.3 eV for holes and 0.1 for electrons, against a measured 1.2 and 2.8 (Supardan and colleagues, 2019)."], "quench_ps": 13.8, "partly_crystallised": false, "gap_ev": {"r2scan": 2.634, "hse06": 3.613, "dielectric_dependent_pbe0": 3.715, "dielectric_dependent_pbe0_with_vibrations": 3.507}, "cations": {"Sc": {"anions_around": 6.375, "median_bond_angstrom": 2.176}, "Ti": {"anions_around": 5.5, "median_bond_angstrom": 1.948}}, "largest_force_left_ev_angstrom": 0.03, "structure_from_learned_potential": {"lattice_angstrom": [[11.066, 0.0, 0.0], [0.0, 11.066, 0.0], [0.0, 0.0, 11.066]], "sites_fractional": [["Ti", 0.905, 0.7472, 0.3278], ["Sc", 0.8511, 0.0503, 0.252], ["Ti", 0.9879, 0.4568, 0.4156], ["O", 0.432, 0.5168, 0.8032], ["Ti", 0.9205, 0.8425, 0.0214], ["O", 0.6155, 0.6523, 0.4777], ["Ti", 0.5055, 0.4294, 0.1653], ["O", 0.9146, 0.7544, 0.5003], ["O", 0.2776, 0.9124, 0.8229], ["N", 0.3312, 0.2601, 0.7261], ["O", 0.6636, 0.4141, 0.2346], ["Ti", 0.5593, 0.5669, 0.9387], ["O", 0.2278, 0.9372, 0.5904], ["N", 0.8695, 0.2741, 0.6294], ["O", 0.2191, 0.6246, 0.8796], ["O", 0.2817, 0.3855, 0.9432], ["Ti", 0.7257, 0.9859, 0.9142], ["O", 0.7935, 0.8747, 0.2991], ["Sc", 0.7313, 0.208, 0.7613], ["Ti", 0.9319, 0.404, 0.7248], ["Sc", 0.6302, 0.8045, 0.3561], ["Ti", 0.8094, 0.3087, 0.2506], ["N", 0.4382, 0.1082, 0.5419], ["O", 0.4577, 0.048, 0.2704], ["O", 0.1528, 0.7207, 0.6468], ["N", 0.1326, 0.5045, 0.1346], ["O", 0.1827, 0.0038, 0.1371], ["Ti", 0.7534, 0.2767, 0.4973], ["Ti", 0.0123, 0.1531, 0.6949], ["O", 0.4295, 0.2962, 0.1803], ["N", 0.8016, 0.8162, 0.9102], ["Ti", 0.5293, 0.735, 0.5977], ["N", 0.0477, 0.8131, 0.2618], ["O", 0.2287, 0.4971, 0.6539], ["Ti", 0.9947, 0.6675, 0.6266], ["O", 0.2457, 0.7071, 0.1221], ["Ti", 0.3872, 0.0081, 0.4033], ["O", 0.1326, 0.1929, 0.5502], ["Ti", 0.4426, 0.8697, 0.8673], ["O", 0.389, 0.6277, 0.5512], ["Ti", 0.1226, 0.218, 0.3747], ["Ti", 0.4077, 0.7521, 0.1053], ["O", 0.8104, 0.4242, 0.4159], ["O", 0.4784, 0.983, 0.7392], ["O", 0.9792, 0.0043, 0.6246], ["N", 0.0812, 0.3249, 0.7472], ["Ti", 0.5781, 0.011, 0.6022], ["Ti", 0.2501, 0.5399, 0.0227], ["O", 0.6044, 0.3794, 0.5052], ["O", 0.0645, 0.8926, 0.9383], ["O", 0.3681, 0.3589, 0.515], ["O", 0.5605, 0.2993, 0.7542], ["Ti", 0.4849, 0.267, 0.5972], ["O", 0.0207, 0.0719, 0.3321], ["O", 0.3595, 0.8967, 0.0221], ["O", 0.4112, 0.5598, 0.0851], ["O", 0.5336, 0.3979, 0.98], ["O", 0.8358, 0.354, 0.8584], ["O", 0.6912, 0.941, 0.4968], ["N", 0.4764, 0.8626, 0.503], ["O", 0.909, 0.1284, 0.8306], ["O", 0.9072, 0.5827, 0.7568], ["Ti", 0.2994, 0.6145, 0.7389], ["O", 0.6454, 0.1736, 0.5917], ["O", 0.2745, 0.8785, 0.3542], ["Ti", 0.4306, 0.3586, 0.8475], ["Ti", 0.1386, 0.9553, 0.2848], ["Ti", 0.1789, 0.2476, 0.8822], ["N", 0.8596, 0.2031, 0.1355], ["O", 0.6736, 0.5812, 0.8285], ["O", 0.9838, 0.3145, 0.3124], ["O", 0.6552, 0.5843, 0.0711], ["O", 0.2499, 0.105, 0.3531], ["O", 0.4883, 0.7245, 0.9524], ["Sc", 0.3232, 0.149, 0.173], ["Ti", 0.7839, 0.7004, 0.7928], ["Ti", 0.2096, 0.9866, 0.9636], ["Ti", 0.2116, 0.334, 0.6186], ["O", 0.9364, 0.7961, 0.7207], ["N", 0.1424, 0.0903, 0.8009], ["O", 0.2873, 0.1397, 0.9836], ["O", 0.7425, 0.6419, 0.301], ["N", 0.0519, 0.2734, 0.9926], ["N", 0.9875, 0.5892, 0.3229], ["O", 0.578, 0.943, 0.9429], ["O", 0.2314, 0.6324, 0.3789], ["O", 0.9881, 0.5036, 0.5761], ["Ti", 0.8816, 0.2291, 0.967], ["Sc", 0.8277, 0.904, 0.6097], ["Sc", 0.279, 0.7832, 0.5074], ["Ti", 0.0507, 0.3526, 0.1414], ["N", 0.4681, 0.5049, 0.3308], ["O", 0.1783, 0.2619, 0.2153], ["O", 0.8407, 0.976, 0.0692], ["O", 0.8863, 0.4386, 0.1357], ["N", 0.7722, 0.1837, 0.3632], ["O", 0.8914, 0.7003, 0.1137], ["Ti", 0.7942, 0.5746, 0.1553], ["Sc", 0.3124, 0.0599, 0.6917], ["O", 0.7198, 0.0113, 0.7353], ["O", 0.715, 0.1532, 0.9379], ["Sc", 0.101, 0.9002, 0.7316], ["Ti", 0.1337, 0.65, 0.2441], ["Ti", 0.6308, 0.5042, 0.3924], ["Ti", 0.3395, 0.5091, 0.4379], ["O", 0.5053, 0.7823, 0.2268], ["O", 0.6855, 0.7728, 0.6772], ["O", 0.4184, 0.748, 0.7336], ["O", 0.1569, 0.3909, 0.4364]]}, "structure_after_r2scan": {"lattice_angstrom": [[10.985, 0.058, -0.145], [0.058, 11.132, -0.057], [-0.145, -0.057, 11.06]], "sites_fractional": [["Ti", 0.9052, 0.7502, 0.3313], ["Sc", 0.8465, 0.05, 0.2496], ["Ti", 0.9834, 0.4573, 0.415], ["O", 0.4301, 0.5163, 0.8057], ["Ti", 0.9249, 0.8415, 0.0182], ["O", 0.6168, 0.6484, 0.4783], ["Ti", 0.5005, 0.4264, 0.166], ["O", 0.9117, 0.7547, 0.5023], ["O", 0.2781, 0.9148, 0.8232], ["N", 0.3351, 0.2601, 0.7247], ["O", 0.6617, 0.4192, 0.2294], ["Ti", 0.5624, 0.5696, 0.9393], ["O", 0.2259, 0.9358, 0.5899], ["N", 0.869, 0.2763, 0.6283], ["O", 0.2183, 0.6253, 0.8785], ["O", 0.2844, 0.3847, 0.9441], ["Ti", 0.7252, 0.9863, 0.9159], ["O", 0.7931, 0.8751, 0.2982], ["Sc", 0.7321, 0.2069, 0.7589], ["Ti", 0.931, 0.4047, 0.7267], ["Sc", 0.6329, 0.802, 0.3595], ["Ti", 0.8049, 0.308, 0.2457], ["N", 0.4373, 0.1059, 0.5435], ["O", 0.4564, 0.0452, 0.2722], ["O", 0.1543, 0.7207, 0.6458], ["N", 0.1362, 0.5046, 0.1319], ["O", 0.1811, 0.002, 0.1382], ["Ti", 0.7489, 0.2749, 0.4955], ["Ti", 0.0134, 0.1542, 0.695], ["O", 0.4288, 0.2919, 0.1769], ["N", 0.8033, 0.8168, 0.9065], ["Ti", 0.5307, 0.7313, 0.5999], ["N", 0.0495, 0.8129, 0.2698], ["O", 0.227, 0.4973, 0.6531], ["Ti", 0.9942, 0.6669, 0.6273], ["O", 0.2439, 0.7057, 0.1234], ["Ti", 0.3874, 0.005, 0.4035], ["O", 0.1316, 0.1931, 0.5528], ["Ti", 0.442, 0.8688, 0.8681], ["O", 0.3897, 0.6248, 0.5524], ["Ti", 0.1197, 0.2176, 0.3759], ["Ti", 0.4054, 0.753, 0.1066], ["O", 0.8076, 0.4232, 0.4142], ["O", 0.4788, 0.9793, 0.739], ["O", 0.9777, 0.0046, 0.6277], ["N", 0.0831, 0.3273, 0.7501], ["Ti", 0.5775, 0.0071, 0.6039], ["Ti", 0.2517, 0.5391, 0.0195], ["O", 0.6041, 0.3782, 0.5029], ["O", 0.0659, 0.8942, 0.9352], ["O", 0.3666, 0.3574, 0.5141], ["O", 0.564, 0.303, 0.7526], ["Ti", 0.4833, 0.2653, 0.5979], ["O", 0.0187, 0.0738, 0.3288], ["O", 0.3593, 0.897, 0.0246], ["O", 0.4136, 0.5607, 0.0844], ["O", 0.5393, 0.4018, 0.9816], ["O", 0.8323, 0.3565, 0.856], ["O", 0.6912, 0.9413, 0.4969], ["N", 0.4773, 0.8587, 0.5068], ["O", 0.91, 0.135, 0.8297], ["O", 0.9055, 0.5822, 0.7566], ["Ti", 0.2978, 0.6157, 0.738], ["O", 0.6464, 0.1715, 0.5897], ["O", 0.2762, 0.8767, 0.3544], ["Ti", 0.4348, 0.3599, 0.8476], ["Ti", 0.1384, 0.9567, 0.286], ["Ti", 0.1776, 0.2498, 0.8877], ["N", 0.8508, 0.2008, 0.1325], ["O", 0.6621, 0.5885, 0.8166], ["O", 0.9808, 0.3147, 0.3099], ["O", 0.6739, 0.5928, 0.0598], ["O", 0.248, 0.102, 0.3568], ["O", 0.4861, 0.7245, 0.956], ["Sc", 0.3219, 0.1479, 0.1778], ["Ti", 0.782, 0.698, 0.7913], ["Ti", 0.2107, 0.9883, 0.9654], ["Ti", 0.2109, 0.335, 0.6194], ["O", 0.9398, 0.7947, 0.723], ["N", 0.1443, 0.0931, 0.8011], ["O", 0.2858, 0.1394, 0.99], ["O", 0.7444, 0.6462, 0.2996], ["N", 0.0524, 0.2725, 0.9976], ["N", 0.9841, 0.5871, 0.3185], ["O", 0.5778, 0.9427, 0.9455], ["O", 0.23, 0.6302, 0.3777], ["O", 0.9854, 0.5043, 0.5767], ["Ti", 0.8797, 0.2338, 0.9667], ["Sc", 0.8275, 0.9041, 0.6139], ["Sc", 0.2793, 0.7831, 0.5077], ["Ti", 0.0537, 0.3574, 0.1443], ["N", 0.4662, 0.5021, 0.3307], ["O", 0.1797, 0.2637, 0.2226], ["O", 0.8441, 0.9737, 0.0676], ["O", 0.8868, 0.4346, 0.132], ["N", 0.7685, 0.1853, 0.3578], ["O", 0.9032, 0.7009, 0.1116], ["Ti", 0.8061, 0.5782, 0.1568], ["Sc", 0.3123, 0.0598, 0.6903], ["O", 0.7202, 0.0098, 0.7366], ["O", 0.7159, 0.152, 0.9344], ["Sc", 0.1018, 0.8998, 0.7311], ["Ti", 0.1328, 0.6512, 0.242], ["Ti", 0.6333, 0.503, 0.3924], ["Ti", 0.3397, 0.5074, 0.4374], ["O", 0.5048, 0.7806, 0.2302], ["O", 0.6874, 0.7758, 0.6734], ["O", 0.4189, 0.7471, 0.7344], ["O", 0.1512, 0.3877, 0.4395]]}, "run_times": ["r²SCAN and HSE06 on the channel's crystal in our DFT code (4 atoms): 11 s on 16 vCPUs (Intel Xeon).", "melt, quench and vibrations of the glass with PET-MAD, 6 runs (109 atoms): 1,769 to 2,134 s each on 4 vCPUs (AMD EPYC).", "r²SCAN relaxation of the glass in our DFT code, 6 runs (109 atoms): 274 to 706 s each on 16 vCPUs (Intel Xeon).", "levels of the glass in our DFT code, once with HSE06 and twice with dielectric-dependent PBE0, 6 runs (109 atoms): 483 to 839 s each on 16 vCPUs (Intel Xeon).", "melt and quench of the insulator on the channel with PET-MAD, 10 runs (288 atoms): 1,456 to 1,763 s each on 16 vCPUs (AMD EPYC).", "r²SCAN relaxation of the stack in our DFT code, 10 runs (378 atoms): 336 to 962 s each on 16 vCPUs (AMD EPYC, Intel Xeon)."]}